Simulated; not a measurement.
{"material": "amorphous SiO₂/largely crystalline HfO₂ with an oxide layer of In, at 3.6×10¹⁴ cations/cm²", "family": "thinner and thicker dipole layers between amorphous silica and largely crystalline hafnia", "design": {"dopant": "In", "codopant": null, "share": 50, "cations": 4}, "added_cations_1e14_per_cm2": {"In": 3.63}, "method": "Learned potentials made this structure. NEP89 quenched the two films, and PET-MAD relaxed them, and then, with every mass set to 25 u, melted the middle of the stack at 5000 K, held it at 3200 K for 4.5 ps, cooled it to 1400 K in 9 ps and then to 100 K, and relaxed it. r²SCAN at 500 eV (PAW, Γ point, dipole correction) then relaxed it for up to 12 steps, towards 0.12 eV/Å. Atoms tagged 0 stayed where the potentials put them, and those tagged 2 moved as one body. The undoped stacks' and crystalline oxides' values were calculated beforehand in the DFT code, with the same PAW files. A threshold shift is the vacuum step of a blank, which is the same stack with a layer of HfO₂, less this stack's. The blank's layer has as many cations as this one. What HSE06 adds to the blank is taken from a blank with eight. No cell was tested for whether bonds still join the silica to the hafnia.", "check_against_measurements": "At this dose the method failed its check. With La, Al and Y, mean shifts from the blank were 0.165 V off, where predicting no shift gives 0.166, though the three came out in the measured order. From the stack with no layer, which wasn't the check's zero, they were 0.05 V off. The measured values were interpolated or scaled from other doses, and the other elements and quantities are unchecked at this one. No measured shift was compared for In.", "limits": "There is no silicon channel, gate metal or fixed charge, and the layer was put at the interface by hand. The potentials have no explicit long-range electrostatics. PET-MAD's energies favour large dipoles more than r²SCAN's do, so it probably exaggerates differences between layers. The slab's free faces can set its gap. The melt's height is fixed by an assumed volume for each oxide, which the added thickness mostly repeats.", "note": "This is one small glass. Its step scatters from glass to glass by 0.6 to 1.2 V, depending on the layer, so only the mean of many is a prediction. A state's shares are as the DFT code divides it among the atoms, and another division would give other shares.", "zero_of_the_shifts": "The blank only adds HfO₂ to HfO₂, which should shift nothing, yet its vacuum step lies 0.21 ± 0.05 V from that of the stack with no layer, for an unknown cause. So the zero of these shifts is unsure by about that much, and those from the blank were mostly more negative than the measured ones. This layer's mean shift is negative from the blank and positive from the stack with no layer, so the calculation doesn't show which way it moves a threshold.", "threshold_shift_of_all_cells_V": {"mean": -0.152, "standard_error": 0.062, "cells": 127, "mean_from_the_stack_with_no_layer": 0.06}, "r2SCAN": {"vacuum_step_hafnia_less_silica_eV": -1.246, "slab_gap_eV": 3.061, "highest_filled_state_shares": {"O": 0.95, "Si": 0.0, "Hf": 0.05, "In": 0.0}, "lowest_empty_state_shares": {"O": 0.48, "Si": 0.0, "Hf": 0.13, "In": 0.39}, "threshold_shift_V": -0.592, "largest_force_left_eV_per_angstrom": 0.074, "dopants": {"In": {"effective_coordination_number": 4.45, "oxygen_bond_angstrom": 2.087, "share_of_its_oxygens_on_Si": 0.17, "share_of_its_oxygens_on_Hf": 0.83}}, "Si_O_Si_bridges": 44, "oxygens_on_one_Si": 8, "O_O_bonds": 0}, "structure_from_the_learned_potentials": {"cell_angstrom": [10.5, 10.5, 28.0], "elements": "O Si Si O O Si Si O O Si O O O O O O Si Si O O O O O Si O O O O O Si O O Si Si Si O O O O O Si O Si O O Si O Si O O O O O O Si Si Si O Si O Si O O O O O Si Si Si O O O O O O O Hf O O Hf Hf O Hf O Hf O O Hf O O O Hf O O Hf O Hf O O Hf O O O O Hf O O O Hf Hf O O O Hf O Hf O Hf O O O Hf O Hf O Hf O O O Hf O O Hf O O Hf O Hf O O O Hf O O O In O O O In In In O O", "tags": "0111011010010010000011001111000001011000110100110100011000110100110110001221211212112121121222211112112222122112222121112112211212111221221121221111111111", "positions_angstrom": [[3.617, 1.126, 7.465], [10.325, 1.622, 11.815], [6.003, 0.964, 10.402], [7.42, 0.52, 9.817], [2.63, 7.328, 5.638], [8.217, 3.438, 13.465], [2.636, 2.752, 11.393], [6.095, 4.151, 5.875], [5.834, 5.99, 10.769], [1.507, 3.139, 6.261], [9.418, 0.23, 6.092], [0.198, 5.669, 10.71], [2.141, 4.634, 6.022], [0.182, 6.115, 6.084], [5.936, 2.58, 10.17], [10.441, 2.784, 5.929], [6.279, 2.517, 6.066], [1.749, 6.162, 6.414], [7.219, 9.412, 6.944], [8.988, 1.961, 8.015], [2.525, 8.714, 10.064], [9.164, 2.394, 12.651], [2.459, 2.173, 5.364], [8.832, 9.543, 7.045], [7.325, 2.367, 14.355], [4.852, 8.292, 11.188], [8.228, 6.476, 11.132], [8.236, 9.673, 12.561], [9.32, 8.074, 6.649], [2.61, 7.685, 8.734], [4.846, 8.746, 6.405], [6.202, 2.205, 7.664], [6.778, 5.261, 6.866], [6.975, 5.883, 11.957], [9.443, 6.507, 7.02], [9.85, 1.487, 10.293], [5.941, 0.804, 12.05], [1.699, 2.822, 7.856], [9.465, 6.393, 8.652], [7.808, 2.2, 5.614], [9.766, 9.197, 12.293], [2.9, 4.302, 11.223], [3.26, 8.761, 6.182], [7.384, 4.353, 12.427], [5.09, 1.649, 5.349], [9.194, 1.832, 6.39], [2.729, 1.856, 10.026], [3.782, 9.451, 10.83], [9.324, 9.931, 8.543], [9.98, 8.247, 10.961], [3.969, 6.852, 9.048], [2.619, 8.9, 7.659], [6.53, 4.688, 8.366], [0.13, 0.102, 12.274], [4.417, 0.853, 12.869], [3.077, 2.262, 8.492], [6.088, 8.315, 7.311], [6.265, 6.781, 6.821], [9.598, 6.731, 10.309], [1.138, 2.526, 12.001], [3.602, 1.123, 5.834], [3.702, 2.233, 12.512], [8.343, 5.433, 6.521], [1.749, 6.509, 8.022], [4.695, 0.082, 9.976], [6.592, 6.649, 13.319], [5.746, 3.326, 8.743], [8.884, 0.856, 9.192], [5.235, 7.282, 9.986], [5.972, 8.356, 8.944], [3.092, 10.142, 5.331], [4.138, 3.494, 8.592], [0.985, 7.078, 16.248], [0.258, 7.876, 20.645], [0.306, 9.627, 22.6], [1.82, 9.382, 15.398], [1.672, 9.625, 21.125], [1.834, 4.248, 16.957], [1.468, 9.88, 18.94], [6.921, 2.619, 21.144], [7.494, 9.38, 16.809], [5.51, 0.874, 20.655], [8.046, 2.717, 16.356], [1.365, 2.548, 19.014], [9.513, 4.37, 22.236], [8.845, 0.282, 15.074], [8.365, 9.623, 22.665], [0.34, 4.321, 18.463], [3.585, 6.919, 15.318], [8.032, 4.368, 20.857], [0.726, 5.892, 14.025], [6.921, 6.12, 21.143], [3.108, 9.624, 22.659], [8.367, 6.123, 22.665], [1.672, 2.624, 21.122], [9.6, 5.2, 17.215], [9.814, 6.109, 15.525], [4.501, 2.812, 18.22], [6.963, 0.994, 16.876], [6.924, 9.621, 21.139], [9.435, 9.95, 17.522], [6.829, 4.088, 16.776], [5.551, 2.619, 22.616], [5.505, 4.368, 20.657], [1.671, 6.126, 21.125], [2.787, 7.876, 20.841], [6.501, 9.623, 18.71], [8.035, 7.871, 20.852], [9.511, 7.872, 22.235], [5.87, 4.384, 18.492], [6.78, 6.078, 19.09], [5.507, 7.864, 20.656], [8.366, 2.618, 22.669], [9.513, 0.872, 22.234], [5.552, 6.117, 22.616], [10.237, 9.512, 15.56], [0.255, 4.374, 20.644], [5.674, 1.081, 18.488], [3.419, 8.04, 17.893], [9.536, 2.542, 17.773], [0.308, 2.625, 22.601], [7.135, 0.294, 13.834], [8.914, 4.235, 14.73], [4.254, 4.373, 22.237], [5.55, 9.621, 22.606], [2.626, 6.186, 17.244], [1.508, 5.93, 18.922], [2.789, 0.873, 20.839], [6.873, 2.603, 19.066], [4.254, 7.872, 22.237], [8.949, 7.962, 15.873], [2.628, 7.314, 12.556], [0.037, 0.859, 18.512], [2.785, 4.377, 20.841], [0.307, 6.123, 22.602], [2.546, 9.7, 17.294], [0.26, 0.879, 20.643], [4.255, 0.872, 22.236], [6.609, 9.273, 14.964], [6.352, 7.68, 16.797], [8.038, 0.871, 20.849], [1.929, 7.579, 14.295], [3.108, 2.624, 22.652], [3.108, 6.126, 22.657], [4.392, 5.599, 17.9], [2.729, 2.396, 17.373], [3.987, 0.478, 17.457], [10.438, 8.539, 13.685], [3.451, 10.182, 12.246], [1.64, 5.606, 12.053], [5.355, 7.565, 18.578], [5.58, 7.39, 14.883], [5.037, 0.649, 14.298], [1.236, 0.932, 16.856]]}, "structure_after_r2SCAN": {"cell_angstrom": [10.5, 10.5, 28.0], "elements": "O Si Si O O Si Si O O Si O O O O O O Si Si O O O O O Si O O O O O Si O O Si Si Si O O O O O Si O Si O O Si O Si O O O O O O Si Si Si O Si O Si O O O O O Si Si Si O O O O O O O Hf O O Hf Hf O Hf O Hf O O Hf O O O Hf O O Hf O Hf O O Hf O O O O Hf O O O Hf Hf O O O Hf O Hf O Hf O O O Hf O Hf O Hf O O O Hf O O Hf O O Hf O Hf O O O Hf O O O In O O O In In In O O", "tags": "0111011010010010000011001111000001011000110100110100011000110100110110001221211212112121121222211112112222122112222121112112211212111221221121221111111111", "positions_angstrom": [[3.617, 1.126, 7.465], [10.387, 1.478, 11.78], [6.025, 0.935, 10.389], [7.487, 0.558, 9.868], [2.63, 7.328, 5.638], [8.171, 3.207, 13.362], [2.7, 2.61, 11.413], [6.095, 4.151, 5.875], [5.85, 5.927, 10.697], [1.507, 3.139, 6.261], [9.418, 0.23, 6.092], [0.183, 5.453, 10.598], [2.141, 4.634, 6.022], [0.182, 6.115, 6.084], [5.916, 2.549, 10.164], [10.441, 2.784, 5.929], [6.279, 2.517, 6.066], [1.749, 6.162, 6.414], [7.219, 9.412, 6.944], [8.988, 1.961, 8.015], [2.524, 8.697, 10.059], [9.207, 2.239, 12.573], [2.459, 2.173, 5.364], [8.832, 9.543, 7.045], [7.282, 2.078, 14.184], [4.857, 8.243, 11.187], [8.263, 6.298, 11.108], [8.235, 9.429, 12.482], [9.32, 8.074, 6.649], [2.61, 7.685, 8.734], [4.846, 8.746, 6.405], [6.202, 2.205, 7.664], [6.778, 5.261, 6.866], [6.992, 5.676, 11.867], [9.443, 6.507, 7.02], [9.993, 1.428, 10.231], [5.955, 0.691, 12.029], [1.699, 2.822, 7.856], [9.465, 6.393, 8.652], [7.808, 2.2, 5.614], [9.787, 9.015, 12.242], [2.966, 4.152, 11.212], [3.26, 8.761, 6.182], [7.362, 4.12, 12.292], [5.09, 1.649, 5.349], [9.194, 1.832, 6.39], [2.777, 1.77, 10.012], [3.805, 9.415, 10.786], [9.324, 9.931, 8.543], [10.036, 8.068, 10.926], [3.969, 6.852, 9.048], [2.619, 8.9, 7.659], [6.53, 4.688, 8.366], [0.112, -0.061, 12.212], [4.445, 0.722, 12.858], [3.077, 2.262, 8.492], [6.088, 8.315, 7.311], [6.265, 6.781, 6.821], [9.618, 6.581, 10.283], [1.222, 2.334, 12.048], [3.602, 1.123, 5.834], [3.771, 2.136, 12.555], [8.343, 5.433, 6.521], [1.749, 6.509, 8.022], [4.742, 0.028, 9.938], [6.629, 6.382, 13.253], [5.746, 3.326, 8.743], [8.93, 0.859, 9.191], [5.252, 7.251, 9.972], [5.972, 8.356, 8.944], [3.092, 10.142, 5.331], [4.138, 3.494, 8.592], [1.017, 6.581, 16.182], [0.185, 7.267, 20.508], [0.234, 9.018, 22.462], [1.831, 8.947, 15.32], [1.6, 9.017, 20.987], [1.769, 3.662, 16.792], [1.348, 9.304, 18.816], [6.848, 2.01, 21.006], [7.457, 8.84, 16.683], [5.437, 0.265, 20.517], [8.023, 2.128, 16.205], [1.331, 1.952, 18.863], [9.44, 3.761, 22.098], [8.846, 0.135, 14.971], [8.292, 9.014, 22.528], [0.277, 3.765, 18.312], [3.534, 6.48, 15.2], [7.96, 3.76, 20.719], [0.6, 5.612, 13.879], [6.848, 5.511, 21.006], [3.035, 9.015, 22.522], [8.294, 5.514, 22.528], [1.599, 2.016, 20.985], [9.608, 4.795, 17.14], [9.762, 5.755, 15.462], [4.433, 2.219, 18.057], [6.885, 0.46, 16.728], [6.852, 9.012, 21.001], [9.31, 9.542, 17.404], [6.807, 3.479, 16.662], [5.478, 2.01, 22.478], [5.433, 3.76, 20.519], [1.598, 5.517, 20.987], [2.714, 7.267, 20.703], [6.445, 9.045, 18.577], [7.963, 7.262, 20.714], [9.438, 7.263, 22.097], [5.81, 3.777, 18.339], [6.726, 5.467, 18.952], [5.434, 7.256, 20.519], [8.293, 2.01, 22.531], [9.441, 0.264, 22.096], [5.479, 5.508, 22.478], [10.258, 9.363, 15.475], [0.183, 3.765, 20.506], [5.595, 0.495, 18.348], [3.39, 7.436, 17.836], [9.496, 2.052, 17.65], [0.236, 2.016, 22.463], [7.11, -0.022, 13.767], [8.844, 3.982, 14.63], [4.182, 3.764, 22.1], [5.478, 9.012, 22.469], [2.588, 5.586, 17.101], [1.507, 5.323, 18.793], [2.717, 0.264, 20.701], [6.794, 1.99, 18.946], [4.182, 7.263, 22.1], [9.009, 7.666, 15.749], [2.608, 7.074, 12.482], [-0.054, 0.337, 18.429], [2.713, 3.769, 20.704], [0.234, 5.514, 22.464], [2.475, 9.046, 17.238], [0.188, 0.27, 20.506], [4.183, 0.263, 22.098], [6.591, 8.892, 14.844], [6.343, 7.138, 16.629], [7.965, 0.263, 20.711], [1.866, 7.215, 14.222], [3.036, 2.015, 22.514], [3.036, 5.517, 22.519], [4.379, 5.004, 17.681], [2.652, 1.798, 17.187], [3.863, -0.12, 17.382], [10.455, 8.368, 13.618], [3.429, 10.137, 12.183], [1.598, 5.384, 11.944], [5.35, 6.964, 18.42], [5.482, 7.017, 14.743], [5.037, 0.365, 14.268], [1.048, 0.321, 16.695]]}, "run_times": ["melt and quench of 2 cells with the learned potential PET-MAD, 64 runs (154 atoms): 1,990 to 5,156 s each on 4 vCPUs (AMD EPYC, Intel Xeon).", "r²SCAN relaxation, 127 runs (154 atoms): 94 to 569 s each on 16 vCPUs (AMD EPYC, Intel Xeon).", "HSE06 single point, 4 runs (154 atoms): 332 to 412 s each on 16 vCPUs (AMD EPYC)."]}